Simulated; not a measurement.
{"formula": "Zr8Co3Zn", "space_group": "C222", "property": "magnetic ordering temperature, exchange couplings and magnons", "method": {"name": "r²SCAN linear response, with a classical Monte Carlo", "program": "The DFT code and UppASD 6.0.2"}, "notes": ["The spins are turned slightly, with all the electrons free to relax, and the energy is mapped on E = −Σ J e·e over pairs of unit vectors, so a positive J favours parallel spins.", "The response is on a k-mesh of 500 points, with 132 empty bands and a smearing of 0.1 eV.", "The Curie–Weiss temperature is much rougher than an ordering temperature, and can have the wrong sign where couplings compete.", "A coupling's neighbours are the number of such pairs that an atom of its first site has, on average.", "An element's sites are numbered as they come in the structure.", "The remaining notes are on the crystal's structure and ground state.", "r²SCAN puts the magnetic metals Cr, Fe and Co too low in energy beside many of their compounds, so one that has been made can seem unstable, most of all where that element is among its competing phases.", "r²SCAN can give a metal moments that are too large, or that the real one lacks, and can choose the wrong order."], "caution": "Some of these results are doubtful; see the notes after them.", "structure": {"cell": {"a": 5.412, "b": 9.286, "c": 8.991}, "sites": [["Zr", "4k", 0.25, 0.25, 0.5848], ["Zr", "4k", 0.25, 0.25, 0.9191], ["Zr", "8l", 0.2473, 0.4158, 0.2375], ["Co", "2a", 0, 0, 0], ["Co", "2b", 0, 0.5, 0], ["Co", "2c", 0.5, 0, 0.5], ["Zn", "2d", 0, 0, 0.5]], "relaxed_in": "r²SCAN", "starting_structure": "a calculated one, made by putting other elements into a structure from the Materials Project or the Crystallography Open Database and relaxing it with the learned potential PET-OMat"}, "values": {"curie_temperature_K": 157, "mean_field_temperature_K": 243, "curie_weiss_temperature_K": 238, "model_keeps_the_order": true, "magnon_bandwidth_meV": 195, "mean_spins_within_spheres_μB": {"Co2": 0.5, "Co3": 1.23}, "chief_couplings": [{"pair": "Co2–Co3", "distance_Å": 4.5, "neighbours": 2, "J_meV": 1.6}, {"pair": "Co2–Co3", "distance_Å": 7.01, "neighbours": 4, "J_meV": 2.3}, {"pair": "Co2–Co3", "distance_Å": 7.01, "neighbours": 4, "J_meV": 0.6}, {"pair": "Co2–Co2", "distance_Å": 5.37, "neighbours": 4, "J_meV": 0.8}, {"pair": "Co3–Co3", "distance_Å": 5.37, "neighbours": 4, "J_meV": 3.0}, {"pair": "Co3–Co3", "distance_Å": 5.41, "neighbours": 2, "J_meV": 21.0}, {"pair": "Co3–Co3", "distance_Å": 8.99, "neighbours": 2, "J_meV": 1.5}, {"pair": "Co3–Co3", "distance_Å": 10.82, "neighbours": 2, "J_meV": 3.5}]}, "ground_state": {"method": "r²SCAN", "program": "dft", "energy_above_hull_meV_per_atom": 66, "magnetic_order": "ferromagnetic"}, "notes_on_the_results": {"notes": ["In this calculation it is a metal.", "All of one atom's couplings add up to: Co2 +18.4, Co3 +74.2 meV. The model fades them out between 7 and 14 Å, and each sum is of the faded ones, though the chief couplings are given whole.", "In the model this order is stable against every small turn, so no spiral, canting or other order lies lower.", "Pairs with the small moments of Co2 carry 37% of the couplings. Such moments change their size as they turn, which the model leaves out, so the temperatures are rough.", "The magnons are from linear spin-wave theory without anisotropy, and the stiffness D of ħω = Dq² is 1710 meV Å², the geometric mean of three principal values that run from 1300 to 2600. That is an exchange stiffness A of 2.0 pJ/m. The stiffness is for the crystal's own net moment, which is 0.38 times the sum of the model's spins. With the two so far apart, neither stiffness is given as a value. The higher magnons would be broadened by the electrons' spin flips."]}, "run_times": {"this_property": ["r²SCAN single point (12 atoms, 75 k-points, spin-polarised, light settings): 30 s on 4 vCPUs (AMD EPYC).", "r²SCAN single point with exchange couplings (12 atoms, 500 k-points, spin-polarised): 38 min on 16 vCPUs (AMD EPYC).", "UppASD, classical Heisenberg Monte Carlo temperature scan with the model's ground state and spin waves (2 spins and 84 couplings per cell, supercells of some thousands of spins): 28 s on 16 vCPUs (AMD EPYC).", "Together these used 10 vCPU-hours."]}}